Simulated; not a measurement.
{"fragment": "Co", "formula": "Co", "covered_by": "Co*, 3 in the cell, or 2.7 a nm²", "face": "CoSi₂(111)", "about": "Part of a network of reactions for the thermal atomic layer deposition of CoSi2 on itself. The slab was cut from the crystal at rev-vdW-DF2's lattice (a = 5.349 Å), and is 10.7 Å thick, with its lowest 50% of atoms held and Si outermost. In rev-vdW-DF2 it had the lowest surface energy of 18 endings of 9 low-index faces that aren't polar, each in its smallest cell, at chemical potentials midway between those of the film's equilibria with its two neighbouring solids. In rev-vdW-DF2's tests of this slab with Cl, CO and an adatom, a finer k-mesh than the energies' moved an energy of adsorption by up to 0.02 eV (1.6%), a wider cell (where the site was the same) by 0.01 eV (1.2%), and more held layers by 0.09 eV (7.5%), where the percentages are of those energies' mean size.", "method": "Plane-wave PAW DFT in our DFT code. rev-vdW-DF2 made the structures and vibrations, from starts that learned potentials proposed, and r²SCAN+rVV10, optB88-vdW and RPBE are single points on those structures. optB88-vdW is close kin to rev-vdW-DF2, so their agreement shows little. RPBE has no dispersion, so it binds large fragments too weakly, to the slab and to each other. A star marks what is adsorbed. Energies are electronic, with no zero-point energy unless they say so. PET-MAD ran with D3 dispersion. The slab is Co36Si72, with its lowest 54 atoms held, in a cell of 1.12 nm² by 25 Å, with a dipole correction. Its k-mesh is 2×2 shifted for structures and 3×3 shifted for energies, which are extrapolated from a Gaussian smearing of 0.2 eV. Each energy had a search for lower electronic states. rev-vdW-DF2's also tested for a magnet, and the other methods have spin only where it found one. In a bond or a structure the slab's atoms are marked (s) and the layer's (l), and z is from the slab's highest atom under the layer alone. Atoms count as bonded within 1.22 times the sum of their covalent radii plus 0.1 Å, and hollows of different stacking aren't told apart. Wavenumbers are with the slab held still, so by the reduced mass the stretch of a bond to one of its atoms is too low, by up to about half where that atom is much the lighter. The layer is held still too, so the stretch of a heavy atom's bond to one of its light atoms can be several times too low. The layer serves as the surface. Its atoms stay near their places in the lowest arrangement found in which all touch the slab, and none of the slab's moves by over about 1.8 Å. Each energy is taken against that layer alone. Whatever the equation names is added to the whole layer. Whether such a layer would form, or last at a process's temperature, isn't tested here.", "the_layer_alone_in_rev-vdW-DF2": {"copies_by_their_bonds": {"Co to 3 Co and 4 Si": 3}}, "known_errors": ["Against 9 binding energies of H, O and small molecules on Ru, Rh and Ir, derived from measurements, the mean absolute error was 0.33 eV (29% of the mean size) in rev-vdW-DF2, 0.49 (43%) in r²SCAN+rVV10, 0.33 (29%) in optB88-vdW and 0.29 (25%) in RPBE. In rev-vdW-DF2, all of them were too strong. RPBE's error is mostly that of NH₃ and two alkanes, which it binds too weakly or not at all. In rev-vdW-DF2, 7 differences between them of over 0.2 eV (0.61 on average) were 25% off, and 100% had the right sign. So rev-vdW-DF2 missed our pass mark (0.2 eV and 25%, with differences under 50% off and 85% right in sign). Trends between faces are barely tested. No measured case had a halogen, a precursor or a large ligand, or was on Mo or a compound.", "That check is of clean faces. Among spectators only two values were checked, water's binding among O on Ru and CO's barrier to burning among O on Rh (with 0.44 of a layer, against the measured 0.5), and the mean absolute error was 0.18 eV (20% of the mean size) in rev-vdW-DF2, 0.33 (37%) in r²SCAN+rVV10, 0.18 (21%) in optB88-vdW and 0.27 (30%) in RPBE. These are too few for a pass.", "A lower arrangement may exist. A fragment that is no step's reactant has seldom had such a start.", "Of 161 random states and tops on covered faces, a search twice as long from another seed found one lower by over 0.1 eV for 29 (18%), by 1.12 eV at most, and only a higher one for 25. It found one for 1 of the 2 that had none.", "In 14 random cases with no spin in the narrower cells, VASP's r²SCAN+rVV10 gave the saddles' heights over their two ends within 0.008 eV of this program's on average (1.0% of their mean size), and 0.04 eV at worst."], "search": "The learned potential PET-MAD relaxed 32 starts. Another learned potential relaxed the lowest again, with more starts. DFT relaxed 2 of the proposed structures.", "reaction": "Co(solid) → Co*", "its_energy_eV": {"covered": {"rev-vdW-DF2": 0.04, "r²SCAN+rVV10": 0.19, "optB88-vdW": 0.07, "RPBE": -0.04, "range": "0.23 eV, of values near zero (0.15 eV without RPBE)", "signs": "differ, but only by RPBE's"}, "clean": {"rev-vdW-DF2": -0.24, "r²SCAN+rVV10": -0.29, "optB88-vdW": -0.21, "RPBE": -0.38}}, "rise_from_the_clean_face_eV": {"rev-vdW-DF2": 0.27, "r²SCAN+rVV10": 0.47, "optB88-vdW": 0.28, "RPBE": 0.34, "range": "0.20 eV, 59% of their mean size (0.20 eV without RPBE)", "signs": "agree"}, "in_rev-vdW-DF2": {"bonded": "Co to 3 Co and 4 Si", "bonded_on_the_clean_face": "Co to 3 Co and 4 Si", "bonds_to_the_slab_Å": {"Co1–Si(s)": [2.21, 2.26, 2.26, 2.28], "Co1–Co(s)": [2.53, 2.54, 2.54]}, "bader_charge_e": -0.31, "work_function_eV": {"the_layer_alone": 4.92, "with_it": 4.86}, "moment_of_the_cell_μB": {"the_layer_alone": 2.09, "with_it": 2.02}, "wavenumbers_cm-1": "207 210 219", "structure_Å": "Co1 0.00 0.00 0.17; Si(s) 0.00 -0.01 -2.04; Co(s) -1.89 -1.07 -1.15; Co(s) 0.00 2.20 -1.09; Co(s) 1.89 -1.07 -1.14; Si(s) 1.88 1.19 -0.24; Si(s) -1.88 1.19 -0.24; Si(s) 0.00 -2.20 -0.43"}, "doubts": ["Some of these results are doubtful; see the notes after them."], "notes_on_the_results": {"doubts": ["Co* has a moment in r²SCAN+rVV10 that differs from rev-vdW-DF2's by over 2 μB, so that energy may include the slab's own magnetism.", "The layer alone has a moment in r²SCAN+rVV10 that differs from rev-vdW-DF2's by over 2 μB, so that energy may include the slab's own magnetism."]}, "run_times": ["a search for a fragment's layers with the learned potential PET-MAD (134 atoms): 1,951 s on 16 vCPUs (AMD EPYC).", "anneals by molecular dynamics, and relaxations with a learned potential, and not DFT (111 atoms): 130 s on one shared H100.", "relaxations with a learned potential, and not DFT, 2 runs (111 to 112 atoms): 1 to 4 s each on one shared H100.", "rev-vdW-DF2 relaxation of a slab in our DFT code, 5 runs (111 to 112 atoms): 163 to 375 s each on 16 vCPUs (AMD EPYC, Intel Xeon).", "rev-vdW-DF2 single point on a slab in our DFT code, with a search for lower electronic states, 3 runs (111 to 112 atoms): 543 to 2,037 s each on 32 vCPUs (AMD EPYC, Intel Xeon).", "a search for a fragment's poses with the learned potential PET-MAD (112 atoms): 105 s on 16 vCPUs (AMD EPYC).", "r²SCAN+rVV10 single point on a slab in our DFT code, with a search for lower electronic states, 2 runs (111 to 112 atoms): 318 to 558 s each on 32 vCPUs (Intel Xeon).", "optB88-vdW single point on a slab in our DFT code, with a search for lower electronic states, 2 runs (111 to 112 atoms): 267 to 409 s each on 32 vCPUs (Intel Xeon).", "RPBE single point on a slab in our DFT code, with a search for lower electronic states, 2 runs (111 to 112 atoms): 422 to 612 s each on 32 vCPUs (Intel Xeon).", "rev-vdW-DF2 single point on a slab in our DFT code, with a search for lower electronic states (111 atoms): 461 s on 16 vCPUs (Intel Xeon).", "rev-vdW-DF2 force constants of an adsorbate by finite differences in our DFT code (112 atoms): 640 s on 16 vCPUs (Intel Xeon)."]}